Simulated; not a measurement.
{"formula": "ThBeSn", "space_group": "P6_3/mmc", "property": "Mössbauer parameters", "of": {"nucleus": "119Sn"}, "method": {"name": "r²SCAN", "program": "dft", "known_error": "In our tests its isomer shifts missed 27 measured ones by 0.12 mm/s on average, and its splittings were typically a quarter off, and too large for tin(II)."}, "notes": ["The parameters are for atoms at rest. Velocities are for the γ ray of 23.87 keV. The splitting has the sign of eQVzz, for the excited level's tabulated quadrupole moment Q of −132 mb (Stone, IAEA, INDC(NDS)-0833, 2021).", "The isomer shift is against CaSnO₃ or SnO₂, from the density at the nucleus by a straight line that is fitted to the measured shifts of 27 sites. How well it ranks similar crystals hasn't been tested.", "Spin–orbit coupling is left out, which can move the gradients at and beside Th and Sn. In our tests it moved some heavy elements' by next to nothing, and Bi's in Bi₂Se₃ by over half."], "structure": {"cell": {"a": 4.21, "c": 8.825}, "sites": [["Th", "2a", 0, 0, 0], ["Be", "2c", "1/3", "2/3", 0.25], ["Sn", "2d", "1/3", "2/3", 0.75]], "relaxed_in": "r²SCAN", "starting_structure": "a calculated one from the Alexandria database"}, "values": {"sites": {"Sn": {"isomer_shift_mm_per_s": 1.6, "quadrupole_splitting_mm_per_s": 0.14, "Vzz_1e21_V_per_m2": -1.73, "asymmetry": 0, "Vzz_axis": "along c"}}}, "ground_state": {"method": "r²SCAN", "program": "dft", "energy_above_hull_meV_per_atom": 0, "magnetic_order": "none"}, "notes_on_the_results": {"notes": ["By Löwdin's projections, Sn's valence shell holds 1.05 s and 2.80 p electrons, of which the p orbital along the axis of Vzz holds 1.00 electrons, and the two across it 0.90 each on average. These counts move charge from anions to cations, so they compare only between sites with like neighbours, and to about 0.03 electron. In our tests an imbalance of under 0.2 electron followed the gradient poorly. In a few test crystals an s electron was worth about +3.6 mm/s of shift, and a p electron −0.4."]}, "run_times": {"this_property": ["r²SCAN single point with electric field gradients (6 atoms, 3,630 k-points): 12 s on 16 vCPUs (Intel Xeon).", "r²SCAN single point with electric field gradients (6 atoms, 1,800 k-points): 8 s on 4 vCPUs (AMD EPYC).", "r²SCAN single point (6 atoms, 864 k-points): 6 s on 4 vCPUs (AMD EPYC).", "Together these used 4.1 vCPU-minutes."]}}